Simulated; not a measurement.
{"formula": "Pt5Ag3", "space_group": "C2/m", "property": "electric field gradients and quadrupole couplings", "method": {"name": "r²SCAN", "program": "dft", "known_error": "These runs use's own PAW data, which differ from the ground state's."}, "notes": ["The gradients are for atoms at rest. Vzz is the tensor's principal value of largest size. A site's number counts its element's sites in the structure's order.", "Spin–orbit coupling is left out, which can move the gradients at and beside Pt. In our tests it moved some heavy elements' by next to nothing, and Bi's in Bi₂Se₃ by over half."], "caution": "Some of these results are doubtful; see the notes after them.", "values": {"sites": {"Pt1": {"Vzz_1e21_V_per_m2": -3.08, "asymmetry": 0.35, "Vzz_axis": "at 78° to its shortest bond (to Pt)"}, "Pt2": {"Vzz_1e21_V_per_m2": -4.51, "asymmetry": 0.16, "Vzz_axis": "at 77° to its shortest bond (to Pt)"}, "Pt3": {"Vzz_1e21_V_per_m2": -8.43, "asymmetry": 0.19, "Vzz_axis": "at 89° to its shortest bond (to Pt)"}, "Ag1": {"Vzz_1e21_V_per_m2": -4.61, "asymmetry": 0.07}, "Ag2": {"Vzz_1e21_V_per_m2": 2.06, "asymmetry": 0.67}}}, "structure": {"cell": {"a": 12.23, "b": 2.779, "c": 9.41, "beta": 127.3}, "sites": [["Pt", "2a", 0, 0, 0], ["Pt", "4i", 0.2497, 0, 0.7614], ["Pt", "4i", 0.3787, 0, 0.1264], ["Ag", "2d", 0, 0.5, 0.5], ["Ag", "4i", 0.1287, 0, 0.3754]], "relaxed_in": "r²SCAN", "starting_structure": "a calculated one from the Alexandria database"}, "ground_state": {"method": "r²SCAN", "program": "dft", "energy_above_hull_meV_per_atom": 54, "magnetic_order": "none"}, "notes_on_the_results": {"notes": ["At Pt1, a coarser mesh of k-points changes the gradient by 6%.", "By Löwdin's projections in the DFT code, Pt1's d orbitals hold 8.96 electrons, and dxy + dx²−y² − (dxz + dyz)/2 − dz² is −0.16, with z along the axis of Vzz; Pt2's d orbitals hold 9.09 electrons, and dxy + dx²−y² − (dxz + dyz)/2 − dz² is −0.14, with z along the axis of Vzz; Pt3's d orbitals hold 9.04 electrons, and dxy + dx²−y² − (dxz + dyz)/2 − dz² is −0.24, with z along the axis of Vzz. These counts move charge from anions to cations, so they compare only between sites with like neighbours, and to about 0.03 electron. A positive imbalance makes Vzz more positive, but uneven p orbitals, which aren't counted, often outweigh it.", "The gradient at Pt1, Pt2 and Pt3 is what is left of large parts that cancel.", "At Ag1 and Ag2, a coarser mesh of k-points may change the gradient by up to a quarter, or by 0.04 × 10²¹ V/m² where it is small.", "We haven't compared a gradient at Pt1, Pt2 and Pt3 with measurement, so the known error doesn't cover it.", "The remaining notes are on the crystal's structure and ground state.", "Another structure of this formula, one from Alexandria in space group Amm2, lies 28 meV per atom below the crystal."]}, "run_times": {"this_property": ["r²SCAN single point with electric field gradients (8 atoms, 3,267 k-points): 36 s on 16 vCPUs (Intel Xeon).", "r²SCAN single point with electric field gradients on a coarser k-mesh as a check (8 atoms, 1,701 k-points): 2.7 min on 4 vCPUs (Intel Xeon).", "r²SCAN single point (8 atoms, 735 k-points): 29 s on 16 vCPUs (Intel Xeon).", "Together these used 28 vCPU-minutes."]}}